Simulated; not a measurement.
{"formula": "Bi2W2O9", "space_group": "Pbcn", "property": "band gap under pressure", "method": {"name": "r²SCAN, from cells of slightly less and more volume with the shape and atoms relaxed, at 0 K", "program": "dft", "known_error": "In our tests of r²SCAN on nine mostly stiff crystals without moments, the gap's dE/d ln V was on average 1.0 eV from the measured one and its dE/dP 7 meV per GPa, though a soft crystal's error per GPa can be many times that."}, "notes": ["The slopes leave out spin–orbit coupling, which can change them."], "structure": {"cell": {"a": 23.836, "b": 5.436, "c": 5.458}, "sites": [["Bi", "8d", 0.1963, 0.2282, 0.1342], ["W", "8d", 0.0764, 0.2543, 0.6666], ["O", "4c", 0, 0.6911, 0.25], ["O", "8d", 0.0655, 0.0424, 0.4254], ["O", "8d", 0.0879, 0.4694, 0.9937], ["O", "8d", 0.1515, 0.1809, 0.7268], ["O", "8d", 0.2498, 0.012, 0.4141]], "relaxed_in": "r²SCAN", "starting_structure": "a measured one from the Crystallography Open Database"}, "values": {"gap_slope_with_pressure_meV_per_GPa": -59.1, "gap_slope_with_log_volume_eV": 4.03, "least_direct_gap_slope_with_log_volume_eV": 3.57, "hydrostatic_bulk_modulus_GPa": 68.2}, "ground_state": {"method": "r²SCAN", "program": "dft", "energy_above_hull_meV_per_atom": 0, "band_gap_eV": 2.82, "band_gap_with_spin_orbit_eV": 2.73, "magnetic_order": "none"}, "notes_on_the_results": {"notes": ["With 2% less and more volume (steps of 0.02 in ln V), and the shape and atoms relaxed, the pressure changes by +1.45 and −1.28 GPa, which is a bulk modulus of 68.2 GPa. Each 1% of volume changes a by 0.28%, b by 0.29% and c by 0.43%.", "The r²SCAN gap changes by −79 meV when squeezed and by +83 meV when stretched, so dE/d ln V is 4.03 eV and dE/dP is −59.1 meV per GPa.", "The least direct gap changes by −70 meV when squeezed and by +73 meV when stretched, so its dE/d ln V is 3.57 eV and its dE/dP is −52.4 meV per GPa.", "The remaining notes are on the crystal's structure and ground state.", "The crystal's relaxation began in space group Pna2_1 with 52 atoms in the primitive cell, and ended within 0.03 Å of the higher symmetry of space group Pbcn.", "Without spin–orbit coupling, a wide gap in r²SCAN of an oxide of Bi is typically within about 10% of the measured edge of absorption."]}, "run_times": {"this_property": ["r²SCAN relaxation in a fixed cell, 6 runs (52 atoms, 50 k-points): from 56 s (1 step) to 4.0 min (7 steps) on 16 vCPUs (AMD EPYC), summing to 16 min.", "r²SCAN single point with band energies, 3 runs (52 atoms, 18 k-points, bands at 33 k-points): 27 to 42 s each on 16 vCPUs (AMD EPYC), summing to 1.8 min.", "Together these used 4.7 vCPU-hours."]}}